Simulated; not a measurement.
{"formula": "Sr(HSeO3)2", "space_group": "P-1", "property": "Seebeck coefficient against doping and temperature", "of": {"carriers": "electrons"}, "method": {"name": "Boltzmann equation at a constant relaxation time, on r²SCAN's bands with spin–orbit coupling and without rVV10", "program": "The DFT code and BoltzTraP2 26.3.1", "known_error": "In our only tests with gaps over 1 eV in r²SCAN, on three oxides and TiCoSb, whose gaps reach 2.2 eV, it fell short of all 14 measured coefficients, typically by a third."}, "notes": ["BoltzTraP2 interpolated the bands from 157 k-points that symmetry leaves distinct, and misses further points near the edges by about 3 meV.", "Each mass is that of one parabolic band with as many electrons and the same conductivity or Seebeck coefficient.", "The values without an axis are for grains of all orientations side by side. In so low a symmetry the axes are the conductivity's principal ones, which are found anew at each doping and temperature.", "While one sign of carrier conducts, the coefficient depends on how the relaxation time changes with energy, and not on its length. The second set of values has scattering in proportion to the density of states, which in doped crystals missed measurements by more, nearly always falling short, and sometimes had the wrong sign.", "Doping only moves the Fermi level in the static crystal's bands, which is crude at 10²¹ per cm³. Phonon drag and polarons are left out, and whether the crystal can be so doped or so heated isn't calculated.", "The remaining notes are on the crystal's structure and ground state.", "The gap in r²SCAN+rVV10 is typically 20 to 30% too narrow, by our tests."], "caution": "Some of these results are doubtful; see the notes after them.", "structure": {"cell": {"a": 5.866, "b": 7.249, "c": 7.609, "alpha": 96.45, "beta": 104.37, "gamma": 106.39}, "sites": [["Sr", "2i", 0.166, 0.2817, 0.4469], ["H", "2i", 0.2461, 0.0359, 0.9465], ["H", "2i", 0.4385, 0.0454, 0.6909], ["Se", "2i", 0.1494, 0.7583, 0.2256], ["Se", "2i", 0.4272, 0.7013, 0.8617], ["O", "2i", 0.0516, 0.5579, 0.311], ["O", "2i", 0.0624, 0.9169, 0.3476], ["O", "2i", 0.2591, 0.1329, 0.0545], ["O", "2i", 0.2811, 0.8588, 0.7821], ["O", "2i", 0.4726, 0.5853, 0.6798], ["O", "2i", 0.4794, 0.8291, 0.3431]], "relaxed_in": "r²SCAN+rVV10", "starting_structure": "a calculated one from the Materials Project"}, "values": {"net_doping_per_cm3": [1e+18, 1e+19, 1e+20, 1e+21], "seebeck_coefficient_microvolt_per_K": {"300 K": [-738, -540, -342, -150], "600 K": [-801, -603, -404, -208], "900 K": [-832, -634, -435, -237]}, "seebeck_coefficient_with_scattering_by_density_of_states_microvolt_per_K": {"300 K": [-693, -495, -300, -132], "600 K": [-806, -608, -411, -224], "900 K": [-851, -652, -454, -259]}, "seebeck_coefficient_by_axis_microvolt_per_K": {"best conducting": {"300 K": [-747, -548, -351, -160], "600 K": [-807, -609, -410, -213], "900 K": [-832, -634, -435, -236]}, "second": {"300 K": [-717, -518, -320, -125], "600 K": [-785, -587, -389, -196], "900 K": [-827, -629, -431, -236]}, "third": {"300 K": [-746, -548, -350, -155], "600 K": [-802, -604, -405, -205], "900 K": [-837, -638, -440, -241]}}, "conductivity_over_relaxation_time_1e18_per_ohm_m_s": {"300 K": [0.0053, 0.053, 0.52, 4.4], "600 K": [0.0036, 0.035, 0.35, 3.2], "900 K": [0.003, 0.03, 0.3, 2.8]}, "conductivity_over_relaxation_time_by_axis_1e18_per_ohm_m_s": {"best conducting": {"300 K": [0.0089, 0.089, 0.87, 7.6], "600 K": [0.0064, 0.064, 0.63, 5.9], "900 K": [0.0054, 0.054, 0.54, 5.2]}, "second": {"300 K": [0.0044, 0.044, 0.43, 3.3], "600 K": [0.0025, 0.025, 0.25, 2.2], "900 K": [0.002, 0.02, 0.2, 1.9]}, "third": {"300 K": [0.0025, 0.025, 0.25, 2.1], "600 K": [0.0018, 0.018, 0.17, 1.6], "900 K": [0.0015, 0.015, 0.15, 1.4]}}, "fermi_level_above_the_conduction_band_bottom_eV": {"300 K": [-0.17, -0.11, -0.05, 0.02], "600 K": [-0.39, -0.27, -0.15, -0.02], "900 K": [-0.62, -0.44, -0.26, -0.07]}, "conductivity_mass_in_electron_masses": {"300 K": [5.3, 5.3, 5.4, 6.5], "600 K": [7.9, 7.9, 8.0, 8.7], "900 K": [9.5, 9.5, 9.5, 10]}, "seebeck_mass_in_electron_masses": {"300 K": [6.7, 6.7, 6.6, 6.1], "600 K": [5.4, 5.4, 5.4, 5.1], "900 K": [4.6, 4.6, 4.6, 4.4]}, "highest_power_factor_over_relaxation_time_1e10_W_per_m_K2_s": {"300 K": 10, "600 K": 14, "900 K": 16}, "doping_at_that_power_factor_per_cm3": {"300 K": 7e+20, "600 K": 1e+21, "900 K": 1e+21}, "seebeck_coefficient_at_that_power_factor_microvolt_per_K": {"300 K": -184, "600 K": -208, "900 K": -237}, "gap_of_these_bands_eV": 4.77}, "ground_state": {"method": "r²SCAN+rVV10", "program": "dft", "energy_above_hull_meV_per_atom": 0, "magnetic_order": "none"}, "notes_on_the_results": {"notes": ["The electrons are so heavy that they may hop rather than move in bands, which the calculation assumes.", "The bands have a gap of 4.77 eV, against a gap of 4.78 eV without spin–orbit coupling.", "Within 0.3 eV of their bottom, the conduction bands have minima at a point near k = (0.25, −0.23, 0.32) (2 valleys), at a point near k = (0.39, 0.38, −0.27) (2 valleys) and at a point near k = (0.25, −0.4, 0.33) (2 valleys, 0.09 eV higher). Here k is in the reciprocal axes of the conventional cell. Valleys with a barrier of under 15 meV between them count as one.", "The highest power factor is sought among the dopings of 10¹⁷ to 10²¹ per cm³ that give the coefficient the carriers' own sign, and leave the Fermi level within 0.5 eV of the gap. At 600 and 900 K it is still rising at one of those limits."]}, "run_times": {"this_property": ["r²SCAN single point (22 atoms, 36 k-points): 14 s on 4 vCPUs (AMD EPYC).", "r²SCAN single point (22 atoms, 140 k-points): 13 s on 16 vCPUs (AMD EPYC).", "r²SCAN single point with band energies, 3 runs (22 atoms, 36 k-points): from 8 s (bands at 15 k-points) to 11 s (bands at 52 k-points) on 16 vCPUs (AMD EPYC), summing to 30 s.", "r²SCAN+SOC single point with band energies, 2 runs (22 atoms, 36 k-points): 78 s (bands at 71 k-points) and 1.7 min (bands at 126 k-points) on 16 vCPUs (Intel Xeon).", "BoltzTraP2, band interpolation and Boltzmann transport (22 atoms, 17 bands, 157 irreducible k-points): 6 s on 4 vCPUs (AMD EPYC).", "BoltzTraP2, band interpolation and search for valleys (22 atoms, 17 bands, 157 irreducible k-points): 2 s on 4 vCPUs (AMD EPYC).", "Together these used 61 vCPU-minutes."]}}